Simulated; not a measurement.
{"formula": "C12H15NO8S", "space_group": "P2_1", "property": "band gap", "method": {"name": "HSE06, without phonons or spin–orbit coupling, but for the values that name the coupling", "program": "dft", "known_error": "In our tests on crystals of molecules or rare-gas atoms, HSE06's gap was 2 to 4.6 eV narrower than our G₀W₀'s and 3.8 narrower than one measured band gap, though 0.3 above one edge of absorption."}, "notes": ["HSE06's band edges were sought on its k-mesh, at points where the ground state's bands lie at or near their edges, and where its own levels pointed to a narrower gap. So a place that symmetry doesn't fix is usually taken from those bands, and is only rough.", "Coordinates of k are in the reciprocal axes of the conventional cell."], "values": {"band_gap_eV": 6.49, "gap_type": "indirect", "valence_top_at": "Γ", "conduction_bottom_at": "zone-boundary point k = (0, 0.5, 0.5)", "least_direct_gap_eV": 6.55, "least_direct_gap_at": "near k = (0, 0.33, 0)", "band_gap_with_spin_orbit_eV": 6.49}, "structure": {"cell": {"a": 10.225, "b": 6.283, "c": 10.751, "beta": 97.76}, "sites": [["C", "2a", 0.0162, 0.0146, 0.1233], ["C", "2a", 0.0188, 0.2381, 0.1738], ["C", "2a", 0.1155, 0.4661, 0.5612], ["C", "2a", 0.1559, 0.2425, 0.8681], ["C", "2a", 0.1973, 0.6165, 0.854], ["C", "2a", 0.2038, 0.2784, 0.7419], ["C", "2a", 0.2398, 0.5881, 0.6175], ["C", "2a", 0.2679, 0.5, 0.7508], ["C", "2a", 0.2755, 0.6042, 0.3347], ["C", "2a", 0.2819, 0.4305, 0.4334], ["C", "2a", 0.3071, 0.6926, 0.9567], ["C", "2a", 0.3573, 0.235, 0.4037], ["H", "2a", 0.0255, 0.5593, 0.538], ["H", "2a", 0.0516, 0.3519, 0.1075], ["H", "2a", 0.0833, 0.2461, 0.2631], ["H", "2a", 0.0717, 0.1362, 0.8621], ["H", "2a", 0.2297, 0.7611, 0.6128], ["H", "2a", 0.2177, 0.739, 0.361], ["H", "2a", 0.2349, 0.1846, 0.9379], ["H", "2a", 0.2288, 0.5463, 0.2439], ["H", "2a", 0.2682, 0.1532, 0.7144], ["H", "2a", 0.2859, 0.8446, 0.9976], ["H", "2a", 0.3295, 0.572, 0.0295], ["H", "2a", 0.3152, 0.1671, 0.3136], ["H", "2a", 0.3541, 0.1162, 0.4773], ["H", "2a", 0.3752, 0.658, 0.3249], ["H", "2a", 0.4598, 0.2758, 0.3984], ["O", "2a", 0.0893, 0.3126, 0.6518], ["O", "2a", 0.1098, 0.904, 0.1063], ["O", "2a", 0.1136, 0.7829, 0.8051], ["O", "2a", 0.15, 0.369, 0.4527], ["O", "2a", 0.3405, 0.511, 0.5518], ["O", "2a", 0.4063, 0.493, 0.7959], ["O", "2a", 0.4335, 0.8876, 0.793], ["O", "2a", 0.4301, 0.1634, 0.0507], ["N", "2a", 0.1138, 0.4558, 0.8993], ["S", "2a", 0.4458, 0.7068, 0.8752]], "relaxed_in": "r²SCAN+rVV10", "starting_structure": "a measured one from the Crystallography Open Database"}, "ground_state": {"method": "r²SCAN+rVV10", "program": "dft", "energy_above_hull_meV_per_atom": 269, "band_gap_eV": 5.23, "magnetic_order": "none"}, "notes_on_the_results": {"notes": ["Spin–orbit coupling doesn't change the gap in r²SCAN on this structure, and so is taken not to change HSE06's."]}, "run_times": {"this_property": ["HSE06 single point with band energies (74 atoms, 12 k-points, bands at 7 k-points): 54 s on 32 vCPUs (Intel Xeon).", "r²SCAN single point, 2 runs (74 atoms): 22 s (18 k-points) and 33 s (54 k-points) on 16 vCPUs (Intel Xeon).", "r²SCAN single point with band energies, 2 runs (74 atoms, 18 k-points): 20 s (bands at 29 k-points) and 50 s (bands at 47 k-points) on 16 vCPUs (AMD EPYC).", "r²SCAN+SOC single point with band energies (74 atoms, 18 k-points, with a search for the band edges over many further k-points): 3.6 min on 16 vCPUs (Intel Xeon).", "Together these used 2.0 vCPU-hours.", "Of these, the runs added for a study of the band edges with spin–orbit coupling (methods run: r²SCAN, r²SCAN+SOC) used 92 vCPU-minutes.", "A calculation may also rest on runs that weren't added for it."]}}